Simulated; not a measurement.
{"formula": "Tl2TiGe3O9", "space_group": "P6_3/m", "property": "elastic stiffness", "method": {"name": "r²SCAN, from the stresses under strains of about 1% with the atoms relaxed, at 0 K", "program": "dft", "known_error": "In our tests of r²SCAN on semiconductors and insulators without moments, the bulk modulus was typically 6% from the measured one (167 crystals), and the shear modulus 4%, mostly too high (57)."}, "notes": ["The constants are the independent ones, in Voigt's notation, with x along a and y in the plane of a and b.", "The first three moduli are a polycrystal's, as Hill's means of Reuss's and Voigt's bounds, and they give the sound speeds and the Debye temperature. The hydrostatic bulk modulus is a single crystal's, in the limit of zero pressure. The minimum conductivity is Cahill's estimate of what vibrations alone would carry in the same solid fully disordered, at high temperature, and isn't the crystal's.", "An elastically stable crystal can still have unstable vibrations.", "The values leave out spin–orbit coupling.", "The remaining notes are on the crystal's structure and ground state.", "In a wide-gap oxide of Ti, V, Nb, Ta, Mo or W, the gap in r²SCAN is typically 0 to 15% below the measured edge of absorption, by our tests."], "values": {"bulk_modulus_GPa": 74.8, "shear_modulus_GPa": 32.9, "young_modulus_GPa": 86.1, "poisson_ratio": 0.31, "elastically_stable": true, "elastic_constants_GPa": {"C11": 119, "C12": 35.6, "C13": 52.0, "C33": 172, "C44": 21.5}, "density_g_per_cm3": 6.2, "hydrostatic_bulk_modulus_GPa": 73.0, "bulk_modulus_bounds_GPa": [73.0, 76.6], "shear_modulus_bounds_GPa": [30.8, 35.0], "universal_anisotropy_index": 0.73, "bulk_over_shear_modulus": 2.27, "young_moduli_along_x_y_z_GPa": [99.6, 99.6, 137], "linear_compressibilities_along_x_y_z_per_TPa": [5.66, 5.66, 2.39], "longitudinal_sound_speed_km_per_s": 4.38, "transverse_sound_speed_km_per_s": 2.3, "mean_sound_speed_km_per_s": 2.58, "debye_temperature_K": 314, "minimum_lattice_thermal_conductivity_W_per_m_K": 0.84}, "structure": {"cell": {"a": 6.991, "c": 10.364}, "sites": [["Tl", "4f", "1/3", "2/3", 0.0553], ["Ti", "2b", 0, 0, 0], ["Ge", "6h", 0.3669, 0.1221, 0.25], ["O", "6h", 0.476, 0.4108, 0.25], ["O", "12i", 0.0027, 0.7716, 0.6078]], "relaxed_in": "r²SCAN", "starting_structure": "a measured one from the Crystallography Open Database"}, "ground_state": {"method": "r²SCAN", "program": "dft", "energy_above_hull_meV_per_atom": 2, "magnetic_order": "none"}, "run_times": {"this_property": ["r²SCAN relaxation in a fixed cell for the elastic constants, 5 runs (30 atoms, 75 k-points): from 9 s (1 step) to 59 s (6 steps) on 16 vCPUs (AMD EPYC), summing to 2.6 min."]}}